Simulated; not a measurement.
{"formula": "Ba2InSn2", "space_group": "C2/m", "property": "band gap", "method": {"name": "HSE06, without phonons or spin–orbit coupling, but for the values that name the coupling", "program": "dft", "known_error": "In our tests HSE06 closed several narrow gaps, of up to 0.3 eV, and an optical one of 0.75 eV. A zero can also be false where the real crystal has a lower symmetry."}, "structure": {"cell": {"a": 13.126, "b": 5.087, "c": 12.117, "beta": 117.13}, "sites": [["Ba", "4i", 0.0015, 0, 0.1657], ["Ba", "4i", 0.1801, 0, 0.6069], ["In", "4i", 0.3029, 0, 0.1523], ["Sn", "4i", 0.3377, 0, 0.9252], ["Sn", "4i", 0.4737, 0, 0.6095]], "relaxed_in": "r²SCAN", "starting_structure": "a calculated one from the Alexandria database"}, "values": {"band_gap_eV": 0.0, "band_gap_with_spin_orbit_eV": 0.0}, "ground_state": {"method": "r²SCAN", "program": "dft", "energy_above_hull_meV_per_atom": 34, "band_gap_eV": 0.0, "band_gap_with_spin_orbit_eV": 0.0, "magnetic_order": "none"}, "notes_on_the_results": {"notes": ["The valence and conduction bands overlap, by at least 0.31 eV.", "When HSE06 is made self-consistent with spin–orbit coupling, any gap is still under 0.05 eV."]}, "run_times": {"this_property": ["HSE06 single point with band energies (10 atoms, 48 k-points, bands at 7 k-points): 30 s on 16 vCPUs (AMD EPYC).", "HSE06+SOC single point with band energies (10 atoms, 48 k-points, bands at 3 k-points): 1.8 min on 32 vCPUs (AMD EPYC).", "Together these used 67 vCPU-minutes."]}}